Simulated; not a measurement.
{"formula": "Ba5Sb4", "space_group": "Cmce", "property": "surface energy and band edges", "of": {"face": "(2 0 1)", "termination": "half a plane of Ba, with Ba at 0.27 Å and 2 Sb at 0.69 Å beneath it as cut"}, "method": {"name": "r²SCAN+rVV10 on a slab, with HSE06 for the band edges that are marked so", "program": "dft", "known_error": "In our tests on ten faces, ionisation energies were on average 0.4 eV off in HSE06 and 0.8 in r²SCAN, and up to 1.1 and 1.7 too low (MgO), and seven faces' affinities 0.3 and 0.4 eV off on average, and up to 0.9 and 1.2; the surface energy is untested."}, "notes": ["The band edges given are the crystal's own.", "The surface stress is rough: in our test on one face of a metal, it went from 0.8 to 1.9 N/m with the mesh and the thickness.", "The cut leaves half of one plane on each side, and a face that ends in a whole plane can have very different values.", "The slab is bare and stoichiometric. A learned potential (PET-OMat) chose its cut and starting positions, from which r²SCAN+rVV10 relaxed it, with its middle held. A reconstruction may have been missed.", "The values leave out spin–orbit coupling."], "caution": "Some of these results are doubtful; see the notes after them.", "values": {"surface_energy_J_per_m2": 0.77, "ionisation_energy_eV": 3.08, "electron_affinity_eV": 2.63, "ionisation_energy_hse06_eV": 3.17, "electron_affinity_hse06_eV": 2.45, "work_function_eV": 3.24, "gap_at_face_eV": 0.0, "tensile_surface_stress_averaged_over_directions_N_per_m": 0.1, "outer_atoms_move_out_from_slab_middle_A": {"Ba": -0.33}}, "structure": {"cell": {"a": 17.788, "b": 9.055, "c": 9.102}, "sites": [["Ba", "4a", 0, 0, 0], ["Ba", "16g", 0.1462, 0.1697, 0.3342], ["Sb", "8d", 0.1987, 0, 0], ["Sb", "8f", 0, 0.1129, 0.6127]], "relaxed_in": "r²SCAN+rVV10", "starting_structure": "a measured one from the Crystallography Open Database", "slab": {"atoms": 108, "thickness_A": 19.1, "surface_cell": {"a": 13.51, "b": 18.11, "gamma": 70.4}}}, "ground_state": {"method": "r²SCAN+rVV10", "program": "dft", "energy_above_hull_meV_per_atom": 0, "magnetic_order": "none"}, "notes_on_the_results": {"notes": ["The face has states of its own at the Fermi level. Moments or a larger reconstruction could open a gap and lower the energy.", "In the slab's middle the Fermi level lies 0.2 eV under the crystal's gap. In a thick crystal, charge would pass between the face and the inside and bend the bands, so the ionisation energy and the affinity may be too low by about as much.", "HSE06 was run on a mesh that is coarse for a slab with no gap, so its band edges are less sure.", "The cut breaks 14.8 Ba–Sb (3.50 to 3.83 Å) and 0.9 Sb–Sb (2.90 Å) bonds per nm², besides 6.9 Ba–Ba (4.00 to 4.29 Å) contacts, for the two new faces together.", "Another cut of this face, which the learned potential puts about as low or lower, wasn't calculated to the end or failed a check.", "The remaining notes are on the crystal's structure and ground state.", "In r²SCAN+rVV10, a gap as narrow as this crystal's is often half the real one, or less."]}, "run_times": {"this_property": ["The learned potential PET-OMat, first guess at the structure, which DFT may not use (18 atoms): 7 s on 4 vCPUs (AMD EPYC).", "The learned potential PET-OMat, screening and relaxations of candidate slabs, 3 runs (at most 128 atoms): from 50 s (1 face) to 10 min (13 faces) on 16 vCPUs (AMD EPYC), summing to 13 min.", "r²SCAN+rVV10 relaxation in a fixed cell, 8 runs (cell with vacuum): from 25 s (36 atoms, 9 k-points, 5 steps) to 4.5 min (108 atoms, 6 k-points, 4 steps) on 16 vCPUs (AMD EPYC), summing to 13 min.", "r²SCAN+rVV10 single point, 14 runs: from 12 s (36 atoms, 4 k-points, cell with vacuum) to 4.2 min (108 atoms, 12 k-points, cell with vacuum) on 16 vCPUs (AMD EPYC), summing to 14 min.", "r²SCAN+rVV10 single point with band energies, 3 runs (cell with vacuum): from 84 s (54 atoms, 16 k-points, bands at 12 k-points) to 7.7 min (108 atoms, 12 k-points, bands at 10 k-points) on 16 vCPUs (AMD EPYC), summing to 11 min.", "r²SCAN+rVV10 single point with band energies, 2 runs (18 atoms, bands at 1 k-point): 17 s (3×3×3 k-mesh) and 23 s (36 k-points) on 4 vCPUs (AMD EPYC).", "HSE06 single point with band energies (18 atoms, 3×3×3 k-mesh, bands at 6 k-points): 57 s on 32 vCPUs (AMD EPYC).", "HSE06 single point, 3 runs (4 k-points, cell with vacuum): from 67 s (36 atoms) to 11 min (72 atoms) on 16 vCPUs (AMD EPYC), summing to 14 min.", "Together these used 18 vCPU-hours.", "These runs were for 4 cuts of its faces together."]}}